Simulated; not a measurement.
{"formula": "Cu2CdSnSe2S2", "space_group": "Fmm2", "property": "point defect", "of": {"defect": "Cd vacancy"}, "method": {"name": "HSE06 supercell at one k-point, with the atoms held where r²SCAN left them after a search in PBEsol, and corrected for its size", "program": "VASP 6.6.1, with our DFT code for the band gap and the permittivities, our DFT code for the step to the valence-band top, and pydefect 0.10.1 for the correction", "known_error": "This sort of defect wasn't checked systematically, but donors' levels deeper than 0.1 eV were 0.3 eV from measured ones on average, and anion vacancies' 0.5 eV. Any check of this hybrid's levels against measurement, here or in the notes, used r²SCAN's step from the supercell's highest filled level to the valence-band top. None was repeated with the hybrid's own step, which is used here. That step is calculated in our DFT code, and is taken to be the same in VASP."}, "notes": ["Charges from +2 to −2 were calculated, in a supercell of 48 atoms whose images lie 10.6 Å apart. There, at one mean-value k-point, away from Γ, VASP relaxed 18 defect structures with PBEsol, and then, with r²SCAN, the best at each charge that the defect held. A relaxation stops, often at its first step in the second functional, once it is predicted to gain under 4 meV more in the first or 8 meV in the second, and that gain is counted. One that runs out of steps may have up to 50 meV left. The size correction (after Kumagai and Oba) uses a static permittivity of 12.5 to 12.8 by axis, from our DFT code's perturbation theory with r²SCAN. That functional gives this crystal a direct gap of only 0.19 eV, so the permittivity is a rough one, from a coarse k-mesh that avoids the points of high symmetry.", "At a charge of 0 or above, the vacancy's holes can bond the anions around it in many ways. So further starting structures brought those anions together, or moved one towards the empty site. The most promising new structures, if any, were also relaxed in r²SCAN, and count where it finds them clearly lower. A still lower one isn't ruled out.", "The remaining notes are on the crystal's structure and ground state.", "r²SCAN puts Cu's and Ag's filled d levels too high, so such a compound's gap is typically 0.6 to 1.1 eV too narrow, and can close."], "caution": "Some of these results are doubtful; see the notes after them.", "structure": {"cell": {"a": 8.08, "b": 8.071, "c": 11.194}, "sites": [["Cu", "8b", 0.25, 0.25, 0], ["Cd", "4a", 0, 0, 0.2282], ["Sn", "4a", 0, 0, 0.7345], ["Se", "8d", 0.2464, 0, 0.8776], ["S", "8c", 0, 0.2393, 0.5976]], "relaxed_in": "r²SCAN", "starting_structure": "a calculated one from the Open Quantum Materials Database"}, "values": {"host_band_gap_eV": 0.86, "stable_charges": [0, -1, -2], "further_charges_may_be_stable": true, "transition_levels": [{"charges": "0/-1", "above_valence_band_eV": null, "below_conduction_band_eV": null}, {"charges": "-1/-2", "above_valence_band_eV": null, "below_conduction_band_eV": null}]}, "ground_state": {"method": "r²SCAN", "program": "our DFT code", "energy_above_hull_meV_per_atom": 20, "magnetic_order": "none"}, "notes_on_the_results": {"notes": ["VASP then ran HSE06 on three of the defect's structures and on the perfect cell, with the atoms held. Those are the states that were stable in r²SCAN or might become so, and the hybrid hasn't tested any other charge. The valence-band top is the perfect cell's highest level, moved by HSE06's own step from its k-point to the true top, and the gap of 0.9 eV is HSE06's by our DFT code. These values leave out spin–orbit coupling, which narrows the ground state's gap by 0.02 eV. The step from the perfect cell's highest filled level to the valence-band top is 0.16 eV, by two HSE06 runs in our DFT code on r²SCAN's structures: the perfect supercell at its one k-point, and the crystal's own cell on a k-mesh. Having only one k-point shifts that level, usually downwards through the exact exchange, and counting the step from it cancels that error.", "A carrier is widely spread in the hybrid. In so small a cell its exchange with itself and the size correction then make its level too deep, so that isn't settled. In our tests such acceptors came out 0.15 to 0.35 eV deeper than measured.", "As the Fermi level rises through the gap, the defect's charge goes from 0 to −1, then −2. (0/−1) isn't settled: at a charge of 0, a further hole may well be held like the one before it, but this method can't show by how much. (−1/−2) isn't settled, and came out 0.40 eV above the valence-band top and 0.46 eV below the conduction-band bottom. It isn't known whether the defect can turn positive.", "Counting from the valence-band top, the study from r²SCAN's energies, in the same gap, has (0/−1) at 0.09 eV; (−1/−2) shallow, about 0.2 eV from the valence-band top by a hydrogen-like model.", "At a charge of −2, its 2 nearest S (at first 2.56 Å away) move about 0.1 Å inwards, and its 2 nearest Se (at first 2.64 Å away) move about 0.25 Å inwards. At a charge of −1, with one unpaired electron, its 2 nearest S (at first 2.56 Å away) move about 0.05 Å inwards, and its 2 nearest Se (at first 2.64 Å away) move about 0.25 Å inwards.", "At a charge of −1 a carrier has a wide orbital, which in so small a cell gains up to 0.12 eV too much by exchange with itself, so it may be bound that much less.", "These further numbers aren't settled. By HSE06's own states, at 0, −1 and −2, (0/−1) lies 0.19 eV inside the valence band. The energy of so spread a hole depends on the cell. At its one k-point, the perfect crystal's highest filled level lies 0.16 eV below the valence-band top, and the hole gains up to 0.12 eV by exchange with itself."]}, "run_times": {"this_property": ["Our DFT code, r²SCAN single point (8 atoms, 4×4×4 k-mesh): 8 s on 4 vCPUs (AMD EPYC).", "Our DFT code, HSE06 single point with band energies, 2 runs (8 atoms, 75 k-points): 71 s (bands at 2 k-points) and 96 s (bands at 4 k-points) on 16 vCPUs (AMD EPYC).", "Our DFT code, HSE06 single point (8 atoms, 75 k-points): 55 s on 16 vCPUs (AMD EPYC).", "Our DFT code, r²SCAN single point with band energies (8 atoms, 5×5×5 k-mesh, bands at 4 k-points): 13 s on 4 vCPUs (AMD EPYC).", "Our DFT code, r²SCAN DFPT permittivity and Born charges with their ground state (8 atoms, 4×4×4 k-mesh): 3.3 min on 16 vCPUs (AMD EPYC).", "Our DFT code, r²SCAN DFPT Γ-point phonons with their ground state (8 atoms, 4×4×4 k-mesh): 11 min on 16 vCPUs (AMD EPYC).", "pydefect, finite-size charge corrections, 14 runs: 2 to 4 s each on 4 vCPUs, summing to 39 s.", "Our DFT code, HSE06 single point of the perfect supercell for the step to the valence-band top (48 atoms, 1 k-point): 45 s on 16 vCPUs (Intel Xeon).", "Our DFT code, HSE06 single point with band edges for the step to the valence-band top (8 atoms, 125 k-points): 53 s on 16 vCPUs (Intel Xeon).", "Its runs, timed or not, include those on the perfect crystal, and the semilocal search for the defect's structures."]}}